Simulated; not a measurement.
{"formula": "Ca2GaIrO6", "space_group": "P2_1/c", "property": "Bader charges", "method": {"name": "r²SCAN, with Bader's analysis of the density", "program": "our DFT code", "known_error": "In our tests on over 100 crystals, our DFT code's and VASP's mean charges of an element differed by 0.01 e in the median, and by about 0.3 e at most, in perchlorates, where our DFT code's match a calculation with all the electrons."}, "notes": ["Sites are numbered by element in the order of the structure's list, and are given only where an element's atoms differ by 0.05 e or more.", "A Bader charge is not an oxidation state: in a salt it's usually smaller, and in an alloy it also counts how the atoms share the space.", "Our own script averages the atoms' charges, and gives any maximum of the density on a bond between two like atoms of a non-metal or metalloid to those atoms.", "The values leave out spin–orbit coupling.", "The remaining notes are on the crystal's structure and ground state.", "The magnetic orders were compared without spin–orbit coupling, which is strong on Ir, and can change which is lowest.", "r²SCAN can choose the wrong magnetic order, or give one to a crystal that really has none."], "caution": "The crystal's structure or ground state is in some doubt; see the notes after the results.", "structure": {"cell": {"a": 5.357, "b": 5.471, "c": 9.36, "beta": 125.3}, "sites": [["Ca", "4e", 0.2593, 0.0529, 0.7476], ["Ga", "2a", 0, 0, 0], ["Ir", "2d", 0.5, 0, 0.5], ["O", "4e", 0.1578, 0.0234, 0.247], ["O", "4e", 0.2498, 0.7072, 0.0489], ["O", "4e", 0.3481, 0.21, 0.0431]], "relaxed_in": "r²SCAN", "starting_structure": "a calculated one from the Alexandria database"}, "values": {"mean_charges_e": {"Ca": 1.6, "Ga": 2.03, "Ir": 2.01, "O": -1.21}, "charges_of_unlike_sites_e": {"O1": -1.22, "O2": -1.23, "O3": -1.18}, "mean_basin_volumes_Å3": {"Ca": 11.1, "Ga": 6.8, "Ir": 11.2, "O": 12.0}}, "ground_state": {"method": "r²SCAN", "program": "our DFT code", "energy_above_hull_meV_per_atom": 29, "magnetic_order": "antiferromagnetic"}, "notes_on_the_results": {"notes": ["The remaining notes are on the crystal's structure and ground state.", "The ground state's band edges weren't searched for again with spin–orbit coupling, so its gap with that may be too wide.", "Without a U, the gap in r²SCAN of a compound with moments on an open d shell can be several times too narrow.", "By the formula's charges, its Ir has four 5d electrons, and in an octahedron spin–orbit coupling usually leaves such an ion with no moment (J = 0). So the real crystal may well have no moments on Ir, and no order of them. In our tests K₂OsBr₆ and Ba₂YIrO₆ kept their moments even with the coupling, though both are really non-magnetic (Warzanowski et al., doi:10.1103/PhysRevB.108.125120, 2023; and Hammerath et al., arXiv:1707.06027, 2017)."]}, "run_times": {"this_property": ["Our DFT code, r²SCAN single point with Bader charges (40 atoms, 240 k-points, spin-polarised): 2.8 min on 16 vCPUs (AMD EPYC)."]}}